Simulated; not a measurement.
{"formula": "La6Au5In", "space_group": "Immm", "property": "Mössbauer parameters", "of": {"nucleus": "197Au"}, "method": {"name": "r²SCAN", "program": "dft", "known_error": "Those of linear gold(I) were 11 to 38% too small, and those of square-planar gold(III) up to 1.9 mm/s off, most of all where the measured one is near zero."}, "notes": ["Spin–orbit coupling is left out, which can move the gradients at and beside Au and In. In our tests it moved some heavy elements' by next to nothing, and Bi's in Bi₂Se₃ by over half.", "Where the asymmetry is near 1, the signs and Vzz's axis say little.", "The line was fitted to shifts from −1.47 to +2.45 mm/s, so one outside that range may be further off."], "caution": "Some of these results are doubtful; see the notes after them.", "structure": {"cell": {"a": 5.31, "b": 7.671, "c": 16.168}, "sites": [["La", "4g", 0, 0.2335, 0], ["La", "8l", 0, 0.2536, 0.328], ["Au", "2b", 0, 0.5, 0.5], ["Au", "4i", 0, 0, 0.1693], ["Au", "4j", 0.5, 0, 0.3518], ["In", "2c", 0.5, 0.5, 0]], "relaxed_in": "r²SCAN", "starting_structure": "a calculated one from the Alexandria database"}, "values": {"sites": {"Au1": {"isomer_shift_mm_per_s": null, "quadrupole_splitting_mm_per_s": 1.01, "Vzz_1e21_V_per_m2": 8.56, "asymmetry": 0.85, "Vzz_axis": "along a"}, "Au2": {"isomer_shift_mm_per_s": null, "quadrupole_splitting_mm_per_s": -0.36, "Vzz_1e21_V_per_m2": -3.03, "asymmetry": 0.87, "Vzz_axis": "along a"}, "Au3": {"isomer_shift_mm_per_s": null, "quadrupole_splitting_mm_per_s": -0.61, "Vzz_1e21_V_per_m2": -5.24, "asymmetry": 0.8, "Vzz_axis": "along a"}}}, "ground_state": {"method": "r²SCAN", "program": "dft", "energy_above_hull_meV_per_atom": 65, "magnetic_order": "none"}, "notes_on_the_results": {"notes": ["The parameters are for atoms at rest. Velocities are for the γ ray of 77.3 keV. The splitting has the sign of eQVzz, for the ground level's tabulated quadrupole moment Q of +547 mb (Stone, IAEA, INDC(NDS)-0833, 2021). A site's number counts its element's sites in the structure's order.", "At Au1 the isomer shift comes out as +6.53 mm/s.", "At Au2 the isomer shift comes out as +6.99 mm/s.", "At Au2, a coarser mesh of k-points changes the quadrupole splitting by 0.03 mm/s.", "At Au3 the isomer shift comes out as +6.19 mm/s.", "By Löwdin's projections in the DFT code, Au1's d orbitals hold 9.60 electrons, and dxy + dx²−y² − (dxz + dyz)/2 − dz² is +0.02, with z along the axis of Vzz; Au2's d orbitals hold 9.59 electrons, and dxy + dx²−y² − (dxz + dyz)/2 − dz² is 0.00, with z along the axis of Vzz; Au3's d orbitals hold 9.60 electrons, and dxy + dx²−y² − (dxz + dyz)/2 − dz² is −0.01, with z along the axis of Vzz. These counts move charge from anions to cations, so they compare only between sites with like neighbours, and to about 0.03 electron. A positive imbalance makes Vzz more positive, but uneven p orbitals, which aren't counted, often outweigh it.", "The isomer shift is against a source in Pt, from the density at the nucleus by a straight line that is fitted to the measured shifts of 12 sites. It misses those by nearly a fifth of their range, so the shift isn't given as a value."]}, "run_times": {"this_property": ["r²SCAN single point with electric field gradients (12 atoms, 560 k-points): 3.0 min on 4 vCPUs (Intel Xeon).", "r²SCAN single point with electric field gradients on a coarser k-mesh as a check (12 atoms, 320 k-points): 79 s on 4 vCPUs (Intel Xeon).", "r²SCAN single point (12 atoms, 320 k-points): 21 s on 16 vCPUs (AMD EPYC).", "Together these used 23 vCPU-minutes."]}}